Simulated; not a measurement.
{"formula": "TaRhGa", "space_group": "P-6m2", "property": "relaxed structure and formation energy", "method": {"name": "r²SCAN", "program": "dft", "known_error": "On alloys and other crystals with few anions or none in our tests, it missed measured formation enthalpies by 0.05 eV per atom and volumes by 1.5% on average. Its competing phases and elements may have used any of our builds. Put on one zero, their energies agreed within 0.13 meV per atom in nine of ten, but about one magnetic run in fifty ended in another state."}, "notes": ["A learned potential took the relaxation's first steps, and DFT finished it. No distortion of lower symmetry was looked for, except any that an order of spins or orbitals brings, so the crystal may be unstable against one.", "The values with spin–orbit coupling rest on a further run, with no atom moved. All the others leave it out.", "The hull is built from a list of measured and predicted phases of these elements, in the same method. Most of those were relaxed by a learned potential and then loosely by DFT, which in a few left the potential's cell as it was.", "In our tests the cohesive energies of 22 transition metals missed by 0.4 eV per atom on average, and a compound carries its elements' errors in proportion.", "The states at the Fermi level are averaged over about 0.1 eV.", "The formation energy is relative to bcc Ta, fcc Rh and α-Ga."], "caution": "Some of these results are doubtful; see the notes after them.", "values": {"formation_energy_eV_per_atom": -0.541, "energy_above_hull_meV_per_atom": 60, "cohesive_energy_eV_per_atom": 5.95, "band_gap_eV": 0.0, "states_at_fermi_level_per_eV_per_atom": 0.39, "unenhanced_sommerfeld_coefficient_mJ_per_K2_per_mol_of_atoms": 0.91, "density_g_per_cm3": 12.9, "volume_Å3_per_atom": 15.18, "magnetic_order": "none", "formation_energy_with_spin_orbit_eV_per_atom": -0.539, "band_gap_with_spin_orbit_eV": 0.0, "states_at_fermi_level_with_spin_orbit_per_eV_per_atom": 0.39, "dimensions_of_bonding": 3, "is_polar": false, "nearest_neighbours_Å": {"Rh–Ga": 2.49, "Ta–Ta": 2.82}, "neighbours": {"Ta": "2 Ta at 2.82 Å, 6 Rh at 2.86 Å and 6 Ga at 2.86 Å", "Rh": "3 Ga at 2.49 Å, 2 Rh at 2.82 Å and 6 Ta at 2.86 Å", "Ga": "3 Rh at 2.49 Å, 2 Ga at 2.82 Å and 6 Ta at 2.86 Å"}, "lowest_mixture_of_other_formulas": [{"formula": "Rh2TaGa", "space_group": "I4/mmm", "share_of_atoms": 0.533, "formation_energy_eV_per_atom": -0.717, "structure_is_from": "OQMD"}, {"formula": "Ta3Ga2", "space_group": "P4/mbm", "share_of_atoms": 0.333, "formation_energy_eV_per_atom": -0.364, "structure_is_from": "the Materials Project"}, {"formula": "RhGa", "space_group": "Pm-3m", "share_of_atoms": 0.133, "formation_energy_eV_per_atom": -0.727, "structure_is_from": "the Materials Project"}], "energy_above_that_mixture_meV_per_atom": 60}, "structure": {"cell": {"a": 4.315, "c": 2.823}, "sites": [["Ta", "1a", 0, 0, 0], ["Rh", "1d", "1/3", "2/3", 0.5], ["Ga", "1f", "2/3", "1/3", 0.5]], "relaxed_in": "r²SCAN", "before_relaxation": {"source": "a calculated one from the Alexandria database", "space_group": "P-6m2", "cell": {"a": 4.353, "c": 2.838}, "sites": [["Ta", "1a", 0, 0, 0], ["Rh", "1d", "1/3", "2/3", 0.5], ["Ga", "1f", "2/3", "1/3", 0.5]]}}, "notes_on_the_results": {"notes": ["Another structure of this formula, one from OQMD in space group P-62m, lies 32 meV per atom below the crystal. That structure has a formation energy of −0.573 eV per atom and 15.2 Å³ per atom, and is listed with 9 atoms in its primitive cell. On its own mesh of k-points, that structure's gap is zero in r²SCAN.", "No lower state came from starting with parallel or opposed spins."]}, "run_times": {"relaxation_and_ground_state": ["The learned potential PET-MAD, first guess at the structure, which DFT may not use (3 atoms): 7 s on 4 vCPUs (AMD EPYC).", "r²SCAN single point, 10 runs: from 6 s (3 atoms, 832 k-points, light settings) to 27 s (6 atoms, 512 k-points, spin-polarised, light settings) on 4 vCPUs (Intel Xeon), summing to 2.0 min.", "r²SCAN relaxation (3 atoms, 1,053 k-points, 5 steps): 10 s on 4 vCPUs (Intel Xeon).", "r²SCAN relaxation (3 atoms, 5,888 k-points, 5 steps): 6 s on 16 vCPUs (AMD EPYC).", "r²SCAN single point with band energies (3 atoms, 1,134 k-points, bands at 344 k-points): 15 s on 4 vCPUs (Intel Xeon).", "r²SCAN single point with density of states (3 atoms, 3,380 k-points): 18 s on 4 vCPUs (Intel Xeon).", "r²SCAN+SOC single point with density of states (3 atoms, 3,380 k-points): 14 s on 16 vCPUs (Intel Xeon).", "Together these used 17 vCPU-minutes."]}}